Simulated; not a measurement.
{"molecule": "ZnMe2(PMe3)", "what": "How dimethyl(trimethylphosphine)zinc ionises, takes up an electron and breaks into ions, in the gas", "formula": "C5H15PZn", "ligands": {"Me": "methyl", "PMe3": "trimethylphosphine"}, "about": "Each species is calculated as one molecule in vacuum, in its lowest form found. Molecules are chosen to fill series, and some have never been made.", "series": ["The ions of MMe2(PMe3), in the gas", "The ions of Zn(PMe3)X2, in the gas", "The ions of ZnMe2L (L neutral), in the gas", "Ions by the loss of Me from MMe2(PMe3), in the gas", "Ions by the loss of X from Zn(PMe3)X2, in the gas", "Ions by the loss of Me from ZnMe2L (L neutral), in the gas", "Ions by the loss of PMe3 from MMe2(PMe3), in the gas", "Ions by the loss of PMe3 from Zn(PMe3)X2, in the gas", "Ions by the loss of L from ZnMe2L (L neutral), in the gas"], "method": {"program": "PySCF 2.15.1, with density fitting. Our own code converges most of its orbitals, by direct minimisation, moves the atoms, and does some of its sums in a faster order.", "structures": "Relaxed in ωB97X-D3(BJ) and def2-TZVP (def2-SVP on C and H past 12 atoms), with core potentials beyond Kr, and with diffuse s and p functions for an anion. Differences of its forces gave the harmonic vibrations. Hirshfeld's charges and spins rest on spherical, spin-restricted Hartree–Fock atoms in their ground configurations, with fractional fillings.", "search": "A neutral's shapes, conformers and spins were searched with the learned potential OrbMol-v2, and then with DFT. Each ion was relaxed in its likely spins, first in def2-SVP, from the neutral's structure, from forms that the potential proposed and, with up to 8 atoms, from stretched and bent ones. It's the lowest form that any start reached, even if its bonds changed. Other isomers weren't searched for, and may lie lower.", "energies": "Differences of single points on those structures, with all electrons and scalar relativity (X2C), in x2c-TZVPPall with diffuse s, p and d functions (on H, x2c-TZVPall with a diffuse s). Each electronic state is the lowest found in ωB97X-D3(BJ), and the other methods start from it. Open shells are unrestricted, and so is a singlet where that was found to lower it. The main method is ωB97M-V, whose VV10 term is added after convergence, and B2GP-PLYP is a double hybrid. Each species has the spin that is lowest in ωB97M-V, unless all three other functionals put another lower. PBE0, and r²SCAN more so, tend to spread a hole or an extra electron too widely, which makes such ions too stable. An anion counts only if it holds its electron, in ωB97M-V and at its own structure, since the energy of one that doesn't depends on the basis.", "shared_terms": "Every method's value includes the same spin–orbit shift, from two-component X2C with Boettger's screening, in a split-valence basis, with 30% exact and 70% non-collinear Slater exchange, whose spin part is scaled where a transition metal's spin would otherwise change. In tests that scaling itself lowered a state by up to 0.14 eV (2% of an ionisation energy), and which states had it isn't recorded. The shift can also miss much of a degenerate level's lowering, which matters most in small radicals of heavy metals. Adiabatic values and thresholds are for 0 K, with the same unscaled zero-point energies. Vertical ones have none. An affinity is positive where the anion lies below the neutral.", "neutrals_whose_search_was_refined_in_PBE0-D3(BJ)_in_dft": ["ZnMe2(PMe3)", "CH3", "ZnMe2", "PMe3"]}, "checks_against_measurements": ["On 58 measured vertical ionisation energies of main-group molecules (all closed-shell, and mostly halides, hydrides and organics), ωB97M-V is off by a mean of 0.14 eV (1.3%), which passes the limit of 3% that was set beforehand, as do its trends. It had no case like this one, so this counts as unchecked.", "On 34 measured adiabatic ionisation energies of main-group molecules (mostly small hydrides, halides and alkyls, and none of Ga, In, Sn or Zn), ωB97M-V is off by a mean of 0.16 eV (1.6%), which passes the limit of 3% that was set beforehand, as do its trends. It had no case like this one, so this counts as unchecked.", "On 16 measured thresholds of dissociative ionisation (of halomethanes, three hydrides and three carbonyls), ωB97M-V is off by a mean of 0.25 eV (2.1%), which passes the limit of 3% that was set beforehand, as do its trends. It had no case like this one, so this counts as unchecked.", "Vertical affinities and the other thresholds have no check of their own."], "check_of_the_search": "120 of these molecules, of up to 25 atoms, were drawn at random and calculated again from other starts, with twice the search. Of 63 main-group ones, 59 kept their ionisation energies and adiabatic affinity within 0.05 eV (about 0.5% of an ionisation energy), and in 1 a value changed by over 0.2 eV or only one search found the ion. Of 57 with a transition metal, 54 kept their ionisation energies and adiabatic affinity within 0.05 eV (about 0.5% of an ionisation energy), and in none a value changed by over 0.2 eV or only one search found the ion.", "check_in_a_second_code": "Psi4 1.11 repeated ωB97M-V's single points for 56 small molecules drawn at random, from its own first guess and with no search for the electronic state. Of 99 adiabatic ionisation energies and affinities, 88 agree within 0.02 eV (about 0.2% of an ionisation energy, or 1% of an affinity), and 9 differ by over 0.1 eV. In 8 of those Psi4's total energies are the higher, as they would be if it stopped in a higher state. The median difference is 0.3 meV. ", "ionisation": {"vertical_ionisation_energy": {"eV": {"ωB97M-V": 8.24, "PBE0-D3(BJ)": 7.95, "r²SCAN-D4": 7.75, "B2GP-PLYP-D3(BJ)": 8.13}, "agreement": "They agree on its sign, and span 0.49 eV (6% of ωB97M-V's).", "of_which_eV": {"spin–orbit": -0.01}}, "adiabatic_ionisation_energy": {"eV": {"ωB97M-V": 7.23, "PBE0-D3(BJ)": 7.02, "r²SCAN-D4": 6.93, "B2GP-PLYP-D3(BJ)": 7.11}, "agreement": "They agree on its sign, and span 0.30 eV (4% of ωB97M-V's).", "of_which_eV": {"zero-point": -0.02, "spin–orbit": 0.0}}, "the_ion's_relaxation_from_the_neutral's_structure_in_ωB97M-V_eV": -1.0, "the_orbital_that_is_emptied_in_ωB97M-V": {"percent_on": {"P 3p": 37, "C 2p": 32, "P 3s": 10, "H 1s": 8, "Zn 3d": 5}, "rms_radius_Å": 2.2, "without_that_electron_it_is_a": "doublet"}}, "attachment": {"notes": ["At the neutral's structure, ZnMe2(PMe3)⁻ isn't bound in these calculations, so no vertical affinity is given.", "No form of ZnMe2(PMe3)⁻ was found that holds its electron and lies less than 1 eV above ZnMe2(PMe3), in ωB97X-D3(BJ) and without zero-point energy.", "With its dipole of 4.5 D in ωB97M-V, the neutral may hold an electron very weakly at its own structure, farther out than these bases reach."]}, "breaking": {"a_threshold_is": "The least energy that an electron has to bring, for two parts at rest in their lowest forms. An ion can appear later than that, since no barrier or rate of breaking is calculated, and attachment happens only at the molecule's resonances, which aren't calculated either. A negative threshold means that the step gives out energy. To break a bond into neutrals or an ion pair, an electron usually has to excite the molecule first, which can take several eV more than the energy given. Only the breaks that are listed were calculated, and another, such as one within a ligand or the loss of H2 or HX, may need less.", "breaks": [{"parts": [{"species": "ZnMe(PMe3)", "name": "methyl(trimethylphosphine)zinc", "spins": {"ZnMe(PMe3)": "doublet", "ZnMe(PMe3)⁺": "singlet", "ZnMe(PMe3)⁻": "singlet"}, "in_ωB97M-V_eV": {"adiabatic ionisation energy": 4.38, "adiabatic electron affinity, to ZnMe(PMe3)⁻ (as loosely held pieces)": 0.76}, "notes": ["ZnMe(PMe3)⁻ has 1 stretched or broken Zn–P bond (4.70 Å). Without the long bond, its pieces are CH3Zn (Hirshfeld charge -0.86) and C3H9P (Hirshfeld charge -0.14).", "In the search's def2-SVP, the lowest form with the neutral's bonds is a triplet 1.3 eV higher, which may not be a minimum."]}, {"species": "CH3", "name": "methyl radical", "spins": {"CH3": "doublet", "CH3⁺": "singlet", "CH3⁻": "singlet"}, "in_ωB97M-V_eV": {"adiabatic ionisation energy": 9.74, "adiabatic electron affinity": 0.05}}], "thresholds": [{"bond dissociation energy at 0 K": "ZnMe2(PMe3) → ZnMe(PMe3) + CH3", "eV": {"ωB97M-V": 3.16, "PBE0-D3(BJ)": 3.02, "r²SCAN-D4": 2.88, "B2GP-PLYP-D3(BJ)": 3.07}, "agreement": "They agree on its sign, and span 0.28 eV (9% of ωB97M-V's).", "of_which_eV": {"zero-point": -0.16, "spin–orbit": 0.0}}, {"dissociative ionisation": "e⁻ + ZnMe2(PMe3) → ZnMe(PMe3)⁺ + CH3 + 2 e⁻", "eV": {"ωB97M-V": 7.54, "PBE0-D3(BJ)": 7.39, "r²SCAN-D4": 7.33, "B2GP-PLYP-D3(BJ)": 7.4}, "agreement": "They agree on its sign, and span 0.21 eV (3% of ωB97M-V's).", "of_which_eV": {"zero-point": -0.1, "spin–orbit": 0.0}, "dissociation_energy_of_ZnMe2(PMe3)⁺_into_these_in_ωB97M-V_eV": 0.32}, {"dissociative ionisation": "e⁻ + ZnMe2(PMe3) → ZnMe(PMe3) + CH3⁺ + 2 e⁻", "eV": {"ωB97M-V": 12.9, "PBE0-D3(BJ)": 13.01, "r²SCAN-D4": 13.04, "B2GP-PLYP-D3(BJ)": 12.85}, "agreement": "They agree on its sign, and span 0.19 eV (1% of ωB97M-V's).", "of_which_eV": {"zero-point": -0.12, "spin–orbit": 0.0}, "dissociation_energy_of_ZnMe2(PMe3)⁺_into_these_in_ωB97M-V_eV": 5.67}, {"dissociative attachment": "e⁻ + ZnMe2(PMe3) → ZnMe(PMe3)⁻ (as loosely held pieces) + CH3", "eV": {"ωB97M-V": 2.4, "PBE0-D3(BJ)": 2.39, "r²SCAN-D4": 2.3, "B2GP-PLYP-D3(BJ)": 2.4}, "agreement": "They agree on its sign, and span 0.10 eV (4% of ωB97M-V's).", "of_which_eV": {"zero-point": -0.23, "spin–orbit": 0.0}}, {"dissociative attachment": "e⁻ + ZnMe2(PMe3) → ZnMe(PMe3) + CH3⁻", "eV": {"ωB97M-V": 3.11, "PBE0-D3(BJ)": 3.09, "r²SCAN-D4": 3.01, "B2GP-PLYP-D3(BJ)": 3.12}, "agreement": "They agree on its sign, and span 0.11 eV (4% of ωB97M-V's).", "of_which_eV": {"zero-point": -0.19, "spin–orbit": 0.0}}, {"ion pair": "e⁻ + ZnMe2(PMe3) → ZnMe(PMe3)⁺ + CH3⁻ + e⁻", "eV": {"ωB97M-V": 7.49, "PBE0-D3(BJ)": 7.46, "r²SCAN-D4": 7.46, "B2GP-PLYP-D3(BJ)": 7.44}, "agreement": "They agree on its sign, and span 0.05 eV (1% of ωB97M-V's).", "of_which_eV": {"zero-point": -0.13, "spin–orbit": 0.0}}]}, {"parts": [{"species": "ZnMe2", "name": "dimethylzinc", "spins": {"ZnMe2": "singlet", "ZnMe2⁺": "doublet"}, "in_ωB97M-V_eV": {"adiabatic ionisation energy": 9.04}, "notes": ["No form of ZnMe2⁻ was found that holds its electron and lies less than 1 eV above ZnMe2, in ωB97X-D3(BJ) and without zero-point energy."]}, {"species": "PMe3", "name": "trimethylphosphine", "spins": {"PMe3": "singlet", "PMe3⁺": "doublet"}, "in_ωB97M-V_eV": {"adiabatic ionisation energy": 7.79}, "notes": ["No form of PMe3⁻ was found that holds its electron and lies less than 1 eV above PMe3, in ωB97X-D3(BJ) and without zero-point energy."]}], "thresholds": [{"bond dissociation energy at 0 K": "ZnMe2(PMe3) → ZnMe2 + PMe3", "eV": {"ωB97M-V": 0.26, "PBE0-D3(BJ)": 0.34, "r²SCAN-D4": 0.34, "B2GP-PLYP-D3(BJ)": 0.3}, "agreement": "They agree on its sign, and span 0.08 eV (31% of ωB97M-V's).", "of_which_eV": {"zero-point": -0.02, "spin–orbit": 0.0}}, {"dissociative ionisation": "e⁻ + ZnMe2(PMe3) → ZnMe2⁺ + PMe3 + 2 e⁻", "eV": {"ωB97M-V": 9.29, "PBE0-D3(BJ)": 9.15, "r²SCAN-D4": 9.08, "B2GP-PLYP-D3(BJ)": 9.22}, "agreement": "They agree on its sign, and span 0.21 eV (2% of ωB97M-V's).", "of_which_eV": {"zero-point": -0.08, "spin–orbit": 0.0}, "dissociation_energy_of_ZnMe2(PMe3)⁺_into_these_in_ωB97M-V_eV": 2.07}, {"dissociative ionisation": "e⁻ + ZnMe2(PMe3) → ZnMe2 + PMe3⁺ + 2 e⁻", "eV": {"ωB97M-V": 8.05, "PBE0-D3(BJ)": 7.92, "r²SCAN-D4": 7.85, "B2GP-PLYP-D3(BJ)": 7.98}, "agreement": "They agree on its sign, and span 0.20 eV (2% of ωB97M-V's).", "of_which_eV": {"zero-point": -0.04, "spin–orbit": 0.0}, "dissociation_energy_of_ZnMe2(PMe3)⁺_into_these_in_ωB97M-V_eV": 0.82}]}], "notes": ["In ωB97M-V the lowest dissociative ionisation here is e⁻ + ZnMe2(PMe3) → ZnMe(PMe3)⁺ + CH3 + 2 e⁻, at 7.54 eV. It's the lowest in the other methods too.", "In ωB97M-V the lowest dissociative attachment here is e⁻ + ZnMe2(PMe3) → ZnMe(PMe3)⁻ (as loosely held pieces) + CH3, at 2.40 eV. It's the lowest in the other methods too.", "Of the thresholds given, the lowest whose ion keeps its own bonds is e⁻ + ZnMe2(PMe3) → ZnMe(PMe3) + CH3⁻, at 3.11 eV."]}, "structures": [{"species": "ZnMe2(PMe3)", "spin": "singlet", "in_ωB97X-D3(BJ)": {"parts": [{"part": "Zn", "count": 1, "Hirshfeld_charge_e": 0.36}, {"part": "Me", "count": 2, "distances_Å": {"Zn–C": 1.976}, "Hirshfeld_charge_e": -0.3}, {"part": "PMe3", "count": 1, "distances_Å": {"Zn–P": 2.58}, "Hirshfeld_charge_e": 0.23}], "angles_degrees": {"C–Zn–C": [157], "C–Zn–P": [98, 106]}, "zero_point_energy_eV": 5.037, "atoms_Å": "Zn 0.000 0.000 0.000; C -1.504 -0.287 1.248; H -1.630 0.578 1.926; H -1.394 -1.183 1.882; H -2.456 -0.392 0.695; C 1.739 -0.382 -0.872; H 1.595 -0.601 -1.947; H 2.273 -1.243 -0.437; H 2.424 0.484 -0.818; C 0.106 2.378 -2.885; P -0.476 2.254 -1.161; C -2.104 3.076 -1.213; C 0.564 3.492 -0.314; H -0.529 1.755 -3.532; H 0.088 3.416 -3.253; H 1.132 1.987 -2.941; H -2.042 4.087 -1.645; H -2.507 3.142 -0.192; H -2.800 2.471 -1.812; H 1.608 3.144 -0.312; H 0.513 4.478 -0.803; H 0.236 3.592 0.731"}}, {"species": "ZnMe2(PMe3)⁺", "spin": "doublet", "⟨S²⟩_in_ωB97M-V": 0.76, "starts_relaxed": {"by the learned potential": 22, "by DFT": 3}, "in_ωB97X-D3(BJ)": {"parts": [{"part": "Zn", "count": 1, "Hirshfeld_charge_e": 0.46, "Hirshfeld_spin": 0.12}, {"part": "Me", "count": 1, "distances_Å": {"Zn–C": 2.374}, "Hirshfeld_charge_e": 0.14, "Hirshfeld_spin": 0.76}, {"part": "Me", "count": 1, "distances_Å": {"Zn–C": 1.942}, "Hirshfeld_charge_e": -0.14, "Hirshfeld_spin": 0.09}, {"part": "PMe3", "count": 1, "distances_Å": {"Zn–P": 2.344}, "Hirshfeld_charge_e": 0.53, "Hirshfeld_spin": 0.03}], "angles_degrees": {"C–Zn–C": [100], "C–Zn–P": [100, 160]}, "zero_point_energy_eV": 5.019, "atoms_Å": "Zn 0.000 0.000 0.000; C -1.279 -0.293 1.978; H -1.104 0.680 2.450; H -0.786 -1.166 2.415; H -2.241 -0.455 1.478; C 1.006 -1.661 -0.020; H 1.630 -1.718 -0.925; H 0.320 -2.522 -0.007; H 1.659 -1.720 0.865; C -0.302 2.535 -2.347; P -0.779 2.111 -0.656; C -2.581 2.241 -0.584; C -0.133 3.427 0.402; H -0.718 1.799 -3.049; H -0.680 3.535 -2.607; H 0.794 2.529 -2.438; H -2.899 3.246 -0.900; H -2.932 2.064 0.443; H -3.040 1.496 -1.250; H 0.965 3.442 0.356; H -0.519 4.403 0.068; H -0.441 3.261 1.445"}}], "run_times": ["ωB97X-D3(BJ) relaxations of a neutral species, with its vibrations, and its single points in four functionals and with spin–orbit coupling, and its ions at that structure, its Hartree–Fock orbitals and its dipole in small fields, in PySCF, 2 runs (18 to 22 atoms): 1,032 to 1,150 s each on 8 vCPUs (AMD EPYC).", "search over the ions' shapes, conformers and spins, with the learned potential OrbMol-v2, 5 runs (4 to 22 atoms): 22 to 162 s each on 4 vCPUs (AMD EPYC).", "ωB97X-D3(BJ) relaxations of a cation, with its vibrations, and its single points in four functionals and with spin–orbit coupling, in PySCF, 2 runs (18 to 22 atoms): 466 to 1,403 s each on 8 vCPUs (AMD EPYC, Intel Xeon).", "ωB97X-D3(BJ) relaxations of an anion, in PySCF (22 atoms): 966 s on 8 vCPUs (AMD EPYC).", "search over shapes, conformers and spins, with the learned potential OrbMol-v2 (18 atoms): 49 s on 4 vCPUs (AMD EPYC).", "ωB97X-D3(BJ) relaxations of an anion, with its vibrations, and its single points in four functionals and with spin–orbit coupling, in PySCF (18 atoms): 1,066 s on 8 vCPUs (AMD EPYC).", "ωB97X-D3(BJ) relaxations of a neutral species, with its vibrations, and its single points in four functionals and with spin–orbit coupling, and its ions at that structure, its Hartree–Fock orbitals and its dipole in small fields, in PySCF, 3 runs (4 to 13 atoms): 35 to 308 s each on 4 vCPUs (AMD EPYC).", "ωB97X-D3(BJ) relaxations of a cation, with its vibrations, and its single points in four functionals and with spin–orbit coupling, in PySCF, 3 runs (4 to 13 atoms): 17 to 369 s each on 4 vCPUs (AMD EPYC).", "ωB97X-D3(BJ) relaxations of an anion, with its vibrations, and its single points in four functionals and with spin–orbit coupling, in PySCF (4 atoms): 29 s on 4 vCPUs (AMD EPYC).", "ωB97X-D3(BJ) relaxations of an anion, in PySCF, 2 runs (9 to 13 atoms): 48 to 110 s each on 4 vCPUs (AMD EPYC)."]}